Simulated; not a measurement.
{"formula": "Sr3Nb2MoO9", "space_group": "P-3m1", "property": "lattice thermal conductivity", "of": {"temperature_K": 300}, "method": {"name": "harmonic phonons by finite displacements in r²SCAN+U", "program": "Our DFT code for the forces and phonopy 4.13 for the interpolation, with our own scripts for the force constants and sums", "known_error": "In our tests of r²SCAN, 11 of 136 crystals with a measured structure had an imaginary mode, and in 7 crystals whose lowest mode was at 20i to 73i cm⁻¹, VASP's lay within 9 cm⁻¹ of it."}, "notes": ["The electrons are smeared by 0.15 eV, which weakens any anomaly that comes from the Fermi surface.", "r²SCAN can invent an imaginary mode in a magnetic metal: in our test it gave a stable ferromagnet (hcp Co) a large one, in two programs.", "The k-points can move a metal's low modes far: in our tests a denser mesh raised one by half in one metal, and made a large imaginary one real in another.", "The remaining notes are on the crystal's structure and ground state.", "r²SCAN+U can choose the wrong magnetic order, or give one to a crystal that really has none."], "caution": "Some of these results are doubtful; see the notes after them.", "structure": {"cell": {"a": 5.714, "c": 7.017}, "sites": [["Sr", "1a", 0, 0, 0], ["Sr", "2d", "1/3", "2/3", 0.3379], ["Nb", "2d", "1/3", "2/3", 0.8313], ["Mo", "1b", 0, 0, 0.5], ["O", "3e", 0.5, 0, 0], ["O", "6i", 0.1697, 0.8303, 0.673]], "relaxed_in": "r²SCAN+U (U = 2.7 eV on Mo)", "starting_structure": "a calculated one from the Alexandria database"}, "values": {"conductivity_W_per_m_K": null}, "ground_state": {"method": "r²SCAN+U", "program": "our DFT code", "energy_above_hull_meV_per_atom": 52, "magnetic_order": "ferromagnetic"}, "notes_on_the_results": {"notes": ["No conductivity was calculated, since the Boltzmann equation needs every phonon to be real.", "The imaginary modes weren't calculated again with more k-points, although too few can make one where the bands are steep.", "There are imaginary modes at 2 of the 4 wavevectors that were calculated. The lowest calculated mode is 132i cm⁻¹ at A. It has 100% of its kinetic energy on O, and moves the atoms mostly perpendicular to c. O moves furthest. So the crystal, as calculated, would distort at 0 K, unless zero-point motion prevents it. Heat can make such a structure stable, which harmonic phonons can't show.", "The remaining notes are on the crystal's structure and ground state.", "The lowest calculated mixture of competing phases rests on the fitted energy of Mo, with which that metal's compounds are usually off by 0.1 eV for each of its atoms, and seldom by over 0.3. Alloys and other metal-rich compounds of Mo are left out in r²SCAN+U, and one of them might lower the mixture.", "The Mo ions lie on a symmetry axis and, by a rough count from the net moment, may have their d level partly filled. Uniform strains that split it led to no clearly lower state, but no run started from a Jahn–Teller distortion that alternates from ion to ion. So r²SCAN+U could have missed a gap that needs such a distortion, or an order of the orbitals or charges.", "The ground state's Fermi level lies about 0.8 eV above a gap of about 0.6 eV, with 1 electron between them for every 15 atoms.", "The crystal comes out as a metal with its U, which suits insulators: a U favours moments, and an order of charges or orbitals that would open a gap can be missed."]}, "run_times": {"this_property": ["Our DFT code, r²SCAN+U single point, 57 runs (spin-polarised): from 13 s (15 atoms, 288 k-points) to 2.3 min (30 atoms, 144 k-points) on 16 vCPUs (AMD EPYC), summing to 80 min.", "phonopy, phonon spectrum and thermal properties from given force constants (15 atoms): 3 s on 4 vCPUs (Intel Xeon).", "phonopy, phonon density of states from given force constants (15 atoms): 2 s on 4 vCPUs (Intel Xeon).", "Together these used 21 vCPU-hours."]}}